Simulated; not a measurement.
{"formula": "BiSbAs", "space_group": "C2/m", "property": "optical response and colour of a metal", "method": {"name": "r²SCAN+rVV10", "program": "dft", "known_error": "In our tests on 21 metals, its reflectance near 633 nm missed the measured one by 4 percentage points in the median, but by 19 to 28 in copper, TiN and AuAl₂, and in an earlier test by 38 in VN."}, "notes": ["The spectrum is that of independent particles, without local fields or spin–orbit coupling. The free electrons' damping isn't calculated, but taken as 0.1 eV. The transitions between bands are smeared by 0.1 eV, and their lifetimes, which would smooth peaks and dips, are left out.", "A reflectance is a flat surface's at normal incidence, and the colour is that of its mirror reflection in daylight. They and ε are means over polarisations. The film is free-standing and has that mean ε, and the sunlight is AM1.5G. The sphere is far smaller than the wavelength, and a value for a range is a mean over photon energy.", "Local fields would change ε most for light polarised perpendicular to its layers.", "The lowest plasmon is taken as the first energy at which ε₁ rises through zero with an ε₂ under 2, or under 5 if that zero is sharp. The strongest peak of energy loss can lie far higher. Over 8 eV ε₁ often grazes zero, so the plasmon can be many eV wide, and another zero could have counted. Its energy hasn't been tested against measurement."], "values": {"unscreened_plasma_energy_of_free_electrons_eV": 2.22, "least_unscreened_plasma_energy_over_polarisations_eV": 2.11, "polarisation_of_plasmon_and_onset": "in the direction in which the crystal conducts best", "lowest_plasmon_eV": 15.62, "interband_onset_eV": null, "reflectance_percent": {"450 nm": 69, "550 nm": 62, "633 nm": 62, "650 nm": 62}, "permittivity_at_633_nm": {"ε1": 1.5, "ε2": 34}, "interband_ε2": {"0.5 eV": 51, "0.75 eV": 44, "1 eV": 44, "1.25 eV": 47, "1.5 eV": 39, "2 eV": 34, "3 eV": 19, "5 eV": 5.6}, "colour_CIELAB": {"L*": 83, "a*": 1, "b*": -5, "C*": 5}, "sunlight_absorbed_by_an_opaque_piece_percent": 37, "daylight_through_a_10_nm_film_percent": 12, "width_of_hyperbolic_range_eV": 0.0, "absorption_of_a_small_sphere_in_water_um2_per_um3": {"400 to 700 nm": 8.3, "700 to 1350 nm": 2.9}, "mean_interband_ε2_from_800_to_2500_nm": 45}, "structure": {"cell": {"a": 18.969, "b": 4.214, "c": 4.475, "beta": 96.88}, "sites": [["Bi", "4i", 0.0813, 0, 0.0649], ["Sb", "4i", 0.2594, 0, 0.285], ["As", "4i", 0.402, 0, 0.3415]], "relaxed_in": "r²SCAN+rVV10", "starting_structure": "a calculated one from the Alexandria database"}, "ground_state": {"method": "r²SCAN+rVV10", "program": "dft", "energy_above_hull_meV_per_atom": 37, "magnetic_order": "none"}, "notes_on_the_results": {"notes": ["The free electrons' plasma energy is 2.22 eV (2.4 at 27° from c, 2.2 along b and 2.1 at 34° from a). The plasmon is given for light polarised in the direction in which the crystal conducts best. That polarisation's ε₁ first rises through zero at 0.25 eV, but with an ε₂ of 88 that is too damped to count as a plasmon. The lowest zero that is sharp, or has little loss, is the plasmon at 15.62 eV.", "For light polarised in the direction in which the crystal conducts best, the ε₂ of the transitions between bands is already over 1 at 0.3 eV, the lowest energy that is looked at, so no onset is given. A clear window, in which it stays under 1 just above the plasmon, is looked for only where the plasmon lies under 5 eV.", "At 633 nm, by axis, ε is −5.3 + 37i at 37° from a, −5.0 + 39i along b and 15 + 28i at 44° from c. Depending on the polarisation, the reflectance runs from 55 to 66%, a contrast of 11 points.", "The absorption of a small sphere of it in water has no strong, clear peak between 0.5 and 5 eV, but rises to 97 μm² per μm³ by 5 eV. The sphere's plasmon needs ε₁ near −3.5 and a small ε₂.", "From 1.72 eV to 2.58 eV, ε₁ is negative for one polarisation and positive for another. But to count as hyperbolic it has to be larger in size than ε₂ in both, and no such range is 0.05 eV wide. Within that stretch it comes nearest at 2.37 eV, where ε is −10 + 34i along b and 12 + 37i at 39° from c.", "The remaining notes are on the crystal's structure and ground state.", "Spin–orbit coupling takes the ground state's density of states at the Fermi level from 0.11 to 0.08 per eV per atom."]}, "run_times": {"this_property": ["r²SCAN+rVV10 single point with independent-particle optics (6 atoms, 360 k-points, 180-point k-mesh for the optics, 95 bands, k·p interpolation between the k-points): 1.8 min on 4 vCPUs (Intel Xeon)."]}}